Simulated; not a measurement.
{"formula": "Sr2ZnSbO6", "space_group": "I4/m", "property": "magnetic ground state among collinear orders", "method": {"name": "r²SCAN", "program": "dft", "known_error": "On oxides and halides that come out as metals without a U in our tests, it told rightly whether a magnet has a net moment or is an antiferromagnet in 25 of 44, and gave moments to 32 of 38 that have no magnetic order. Its competing phases and elements may have used any of our builds. Put on one zero, their energies agreed within 0.13 meV per atom in nine of ten, but about one magnetic run in fifty ended in another state."}, "notes": ["The moments are spins alone, and a site's is that within a sphere whose radius is about 0.4 of its atom's shortest bond.", "A label such as O1 counts that element's sites, in the structure's order.", "The values with spin–orbit coupling rest on a further run, with no atom moved and the spins started along c. All the others leave it out.", "r²SCAN can give a metal moments that are too large, or that the real one lacks, and can choose the wrong order."], "caution": "Some of these results are doubtful; see the notes after them.", "values": {"magnetic_order": "ferromagnetic", "kind_of_order_is_decided_in_this_method": true, "net_moment_μB_per_formula_unit": 1.0, "magnetisation_T": 0.092, "site_moments_μB": {"Zn": 0.09, "O1": 0.15, "O2": 0.15}, "spin_polarisation_at_fermi_level_percent": -94, "whole_band_gap_of_the_insulating_spin_eV": 3.39, "with_spin_orbit": {"sizes_of_spin_moments_μB": {"O": 0.15}, "net_spin_moment_μB_per_formula_unit": 0.97}, "without_it_on_the_same_k_points": {"sizes_of_spin_moments_μB": {"O": 0.15}, "net_spin_moment_μB_per_formula_unit": 0.97}, "list_of_orders": [{"order": "parallel spins", "energy_meV_per_magnetic_atom": 0}, {"order": "no moments", "energy_meV_per_magnetic_atom": 14.5}]}, "structure": {"cell": {"a": 5.611, "c": 8.061}, "sites": [["Sr", "4d", 0, 0.5, 0.25], ["Zn", "2a", 0, 0, 0], ["Sb", "2b", 0, 0, 0.5], ["O", "4e", 0, 0, 0.2552], ["O", "8h", 0.2164, 0.2925, 0]], "relaxed_in": "r²SCAN", "starting_structure": "a calculated one from the Open Quantum Materials Database"}, "ground_state": {"method": "r²SCAN", "program": "dft", "energy_above_hull_meV_per_atom": 67}, "notes_on_the_results": {"notes": ["By their coarse meshes of k-points, the list's energies can be several meV off.", "The polarisation is averaged over about 0.1 eV, and is negative since it favours the minority spin.", "This is the lowest state found from nine collinear starts. The list's distances and energies, per Zn, are from rougher runs with fewer k-points, on the structure relaxed from parallel spins. With the full k-points, and relaxed only where that promised a gain, the best other state lies 36 meV per Zn higher.", "It is a half-metal, with its gap in the majority spin. The polarisation's average reaches an edge of that gap, so the polarisation isn't a half-metal's 100% in the other spin, and the crystal may only be near one. The crystal's carriers and moments are those of holes in its anions' p bands. A functional without exact exchange spreads such holes too far, and so can a hybrid on the same symmetric structure. A real crystal would probably trap them, on single anions or in bonds between two, and not be a magnetic metal."]}}